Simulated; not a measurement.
{"film": "amorphous In–Ga–Zn oxide (In:Ga:Zn = 3:2:1)", "defect": "one added H", "series": "Added H atoms in amorphous In–Ga–Zn oxide (In:Ga:Zn = 3:2:1), from site to site", "method": "Plane-wave PAW DFT in our DFT code, at the one k-point (¼, ¼, ¼) and at the film's own fixed lattice. r²SCAN found the structures, with the middle of a smooth cutoff at 330 eV in the searches and then at 540 eV. HSE06, DD-PBE0 and HISS are single points at those structures, at 510 eV. DD-PBE0 has 1/ε∞ = 0.267 of exact exchange, by the film's calculated ε∞, and HISS is a double range-separated hybrid. An even number of electrons was relaxed without spin, and then tested for a lower magnetic state in r²SCAN, but in the hybrids only at saddles with a narrow gap. \"HSE06, relaxed\" is no single point, but has each structure converged again in HSE06. At each charge DFT relaxed starting structures about the site, and for a full shell that stayed there a learned potential proposed more. The lowest form at the site was taken, which needn't be the lowest in the cell. Where hops were searched, it then settled, step by step, into any lower minimum that it reaches with its electrons kept, either over less than 0.2 eV or, if that minimum is no hop away, by a way no higher than its lowest hop. Values are for the settled form unless they say otherwise. H was searched throughout one sphere, of radius 3.5 Å about an O, so its forms lie at different places. At +1 it's a hydroxyl. At −1 it was searched as H⁻ on metal, and separately as a hydroxyl beside two electrons that metals trap within 4.2 Å of the H, and a level takes the lower of those in each method unless it says otherwise. That second search mostly began by drawing two metals together as the O between them made way. It had no learned potential, hops or settling, so how fast its form arises is unknown, and charge 0 wasn't started from it. A hop moves an O or H by over 1.5 Å to another site, or changes what an H is bonded to. It keeps any trapped electrons at every minimum and saddle on its way, and in r²SCAN has a barrier back of at least 0.15 eV. Its barrier is r²SCAN's highest saddle over the start, with no zero-point energy or correction for images. Where it has several, those within 0.1 eV of that one were tested too, and some lower ones, as where its prefactor is large. Its rate adds the waiting time over any of them that lengthens the wait by a quarter or more in some method. An untested one may still be the slowest. A rate is along that one way, and counts no time in any minimum but the start. A hop's end may fall further. A single hop may be undone, so these aren't the activation energies of diffusion. Climbing-image nudged elastic bands (NEBs) ran towards the likeliest neighbouring minima. A saddle was sought at each hump, and any that converged was relaxed down both sides, until saddles, or NEBs with no hump, joined the two ends, or a few rounds had run. The lowest hops found are given, with each sort of end in turn. Rates are from harmonic transition-state theory with quantum modes and no thermal expansion, times Skodje and Truhlar's tunnelling factor for a parabolic barrier. A prefactor is one saddle's rate divided by exp(−barrier/kT), so it includes the zero-point energy, which the barrier leaves out. Every method's rate has r²SCAN's prefactor, in which any other mode within 15 cm⁻¹ of zero counts as 15. The modes are the whole cell's, at the lower cutoff. Structures and charges are r²SCAN's. In, Ga and Zn count as bonded to O within 2.65, 2.35 and 2.5 Å, and to H within 2.45, 2.2 and 2.25. A bond to O is broken or made if it passes that by 0.15 Å on both sides. Coordinates are in Å from the O, the vacant site, the H or the middle of two H.", "film's_making": "The film is modelled by 8 cubic, periodic and stoichiometric cells of 174 atoms, with no surface and no hydrogen of their own. A learned potential cooled each from a melt, at 10 K/ps from 1,900 to 700 K, at no pressure. r²SCAN relaxed the cells to zero pressure, though a cube keeps a shear stress of about 1 GPa, and aged them: it put a vacancy (neutral, and +2) or a proton at each O, or a hydride beside each metal atom, relaxed, undid that and relaxed again, and kept any form that was over 0.04 eV lower with no O–O or metal–metal bond. A wider search can still find lower ones. A sputtered or ALD film isn't made so, and its structure may differ.", "known_errors": "At 34 sites r²SCAN's search was repeated with twice the effort and another seed. Of their 50 lowest barriers, 37 stayed within 0.05 eV. The rest moved by a median of 24%, and three several-fold, mostly as the defect began in another form. At the full cutoff and with opposite finite differences, 12 hops' r²SCAN prefactors moved by 0.08 of a decade (root mean square; 20%), but the harmonic approximation itself wasn't tested. Converged again in cells eight times as large, in r²SCAN at the lower cutoff, 61 barriers moved by 0.10 eV (root mean square; 12% of their mean), and most where the defect rearranges the film widely. Nine more had saddles whose filled level lay over r²SCAN's conduction edge or within 0.3 eV of it, and at least four of those ionised. Even with their electrons kept at the defect, the nine fell by 25% on average (17% in HSE06 at those structures), and two by over 75%. At the same structures, 31 r²SCAN barriers differed in VASP by 0.05 eV (root mean square; 6%). Against the RPA at the same structures, 36 barriers of defects with H were on average 12% lower in r²SCAN, and 7 to 8% in HSE06 and DD-PBE0, while HISS's scattered by 12%. For 24 of bare vacancies, the root mean square difference was 5% in HSE06 and DD-PBE0, 10% in r²SCAN and 14% in HISS. ", "lab_check": "We found no measurement of single hops in a film, or of H⁻'s, so only H⁺'s long-range diffusion was tested. For H⁺ in crystalline In₂O₃, HSE06's diffusivity at 450 °C was 6 times the measured one, within our bar of 30 times, but its activation energy was 44% (0.21 eV) too high, which misses our bar of 25%. In amorphous InGaZnO₄, HSE06's diffusivity (a geometric mean of eight cells) was off from four measured ones by a factor of 12 (from the logarithms' root mean square), within the bar of 30, being about 12 times too low at 100 °C and 19 times too high at 400. Its activation energy was 54% (0.44 eV) over the slope through those four, which misses the bar of 25%, and the other methods' were 46 to 68% over. The search was widened after the first comparison, in which HSE06 had a factor of 14 and 61%. The four are from one study, by way of a later paper's figure, of films rich in H whose ratio we took to be 1:1:1, and don't lie on one line: deuterium's slope up to 200 °C is 0.89 eV, and H's from 300 °C is 1.29. In crystalline ZnO, where we set no bar as measured slopes disagree, HSE06's diffusivity at 300 °C was about 85 times two measured ones, which traps may lower. Models of films' anneals and transistors' drift that were built on like calculations have missed their tests against measurements.", "cell": {"atoms": "In36 Ga24 Zn12 O102", "side_Å": 13.09, "film's_density_g/cm³": 6.15}, "site": "cell 6, site 108, an O that was chosen at random, apart from its cell's others", "charges": [{"charge": "+1", "start": {"hydrogen_is": "a hydroxyl", "hydrogen": [{"nearest_O_Å": 0.999, "next_O_Å": 1.68, "between_those_O_Å": 2.63, "nearest_O's_metals": "Zn at 2.08 Å (4 O), In at 2.15 Å (6 O), In at 2.32 Å (6 O)", "Bader_charge_e": 0.62}]}, "search": "30 relaxations at neighbouring places, 42 NEBs and 43 saddles", "hops": [{"hop": "the proton moves to another O", "saddles_on_the_way": 2, "H_moves_Å": [3.0], "film's_change": {"furthest_move": "In by 0.95 Å", "move_over_0.5_Å": "1 In and 1 O", "bonds_broken": "3 In–O", "bonds_made": "2 In–O"}, "saddle": {"its_unstable_mode_moves_most": "H", "hydrogen": [{"nearest_O_Å": 0.976, "next_O_Å": 1.95, "between_those_O_Å": 2.61, "nearest_O's_metals": "In at 2.16 Å (6 O), In at 2.17 Å (6 O)", "Bader_charge_e": 0.57}], "atoms_within_3.5_Å_of_the_moving_H_xyz": "H 0.00 0.00 0.00; O 0.78 0.52 -0.29; O -0.85 0.24 1.74; O -1.85 -0.89 -0.56; Zn -0.24 -1.88 -1.24; In -0.18 2.21 0.67; In 2.30 -0.64 0.73; O 0.83 -2.51 0.34; In -2.22 -1.27 1.57; In -2.67 1.00 -1.22; O -0.76 2.04 -2.26; O 0.17 -1.01 -2.99; O 1.85 0.23 2.61; Ga 0.14 0.70 3.17; O -2.33 2.30 0.46", "imaginary_wavenumber_cm⁻¹": 151}, "end": {"hydrogen_is": "a hydroxyl", "hydrogen": [{"nearest_O_Å": 0.999, "next_O_Å": 1.61, "between_those_O_Å": 2.59, "nearest_O's_metals": "Ga at 1.84 Å (4 O), In at 2.07 Å (6 O)", "Bader_charge_e": 0.62}]}, "end_over_the_start_eV": {"r²SCAN": -0.2, "HSE06": -0.27, "DD-PBE0": -0.28, "HISS": -0.34, "HSE06, relaxed": -0.27}, "barrier_eV": {"r²SCAN": 0.56, "HSE06": 0.6, "DD-PBE0": 0.6, "HISS": 0.65, "HSE06, relaxed": 0.61}, "barrier's_range_across_methods": {"eV": 0.09, "percent_of_their_mean": 15}, "zero-point_change_eV": -0.01, "rates": {"100 °C": {"prefactor_THz": 4.4, "log10_of_the_rate_per_second": {"r²SCAN": 5.1, "HSE06": 4.6, "DD-PBE0": 4.6, "HISS": 3.9, "HSE06, relaxed": 4.4}, "range_in_decades": 1.2, "H's_rate_over_D's": 1.0}, "250 °C": {"prefactor_THz": 4.7, "log10_of_the_rate_per_second": {"r²SCAN": 7.3, "HSE06": 6.9, "DD-PBE0": 6.9, "HISS": 6.4, "HSE06, relaxed": 6.8}, "range_in_decades": 0.9, "H's_rate_over_D's": 1.0}, "400 °C": {"prefactor_THz": 5.0, "log10_of_the_rate_per_second": {"r²SCAN": 8.5, "HSE06": 8.2, "DD-PBE0": 8.2, "HISS": 7.8, "HSE06, relaxed": 8.1}, "range_in_decades": 0.7, "H's_rate_over_D's": 1.0}}}, {"hop": "the proton moves to another O", "saddles_on_the_way": 2, "H_moves_Å": [3.2], "film's_change": {"furthest_move": "In by 1.03 Å", "move_over_0.5_Å": "2 In, 2 O and 1 Zn", "bonds_broken": "5 In–O", "bonds_made": "2 In–O, 1 Ga–O and 1 Zn–O"}, "saddle": {"its_unstable_mode_moves_most": "H", "hydrogen": [{"nearest_O_Å": 1.181, "next_O_Å": 1.25, "between_those_O_Å": 2.43, "nearest_O's_metals": "Ga at 1.91 Å (4 O), Zn at 2.11 Å (4 O), In at 2.27 Å (6 O)", "Bader_charge_e": 0.62}], "atoms_within_3.5_Å_of_the_moving_H_xyz": "H 0.00 0.00 0.00; O 1.08 0.46 -0.12; O -1.18 -0.41 0.05; Zn 1.01 -0.53 -1.98; Ga 0.83 2.33 0.17; In -0.57 -1.88 1.56; In -2.25 1.42 0.24; O 0.55 -2.36 -1.45; O -0.71 2.56 1.16; O -0.34 -0.32 2.89; Zn -2.32 -1.90 -0.79; O -2.24 1.45 -2.03; In 3.28 0.55 0.46; O 1.26 -2.82 1.44; O 1.55 1.09 -2.85", "imaginary_wavenumber_cm⁻¹": 671}, "end": {"hydrogen_is": "a hydroxyl", "hydrogen": [{"nearest_O_Å": 0.978, "next_O_Å": 2.05, "between_those_O_Å": 3.02, "nearest_O's_metals": "Ga at 1.99 Å (4 O), In at 2.21 Å (6 O), Zn at 2.26 Å (5 O)", "Bader_charge_e": 0.59}]}, "end_over_the_start_eV": {"r²SCAN": 0.58, "HSE06": 0.62, "DD-PBE0": 0.63, "HISS": 0.71, "HSE06, relaxed": 0.6}, "barrier_eV": {"r²SCAN": 0.76, "HSE06": 0.83, "DD-PBE0": 0.85, "HISS": 1.0, "HSE06, relaxed": 0.83}, "barrier's_range_across_methods": {"eV": 0.25, "percent_of_their_mean": 29}, "zero-point_change_eV": -0.14, "other_saddles_that_slow_it": [{"over_r²SCAN's_highest_eV": {"r²SCAN": -0.09, "HSE06": -0.07, "DD-PBE0": -0.08, "HISS": -0.09}, "imaginary_wavenumber_cm⁻¹": 64, "zero-point_change_eV": -0.04, "prefactor_THz": {"100 °C": 43.0, "250 °C": 43.0, "400 °C": 45.0}}], "rates": {"100 °C": {"prefactor_THz": 1000.0, "log10_of_the_rate_per_second": {"r²SCAN": 4.4, "HSE06": 3.2, "DD-PBE0": 3.0, "HISS": 1.1, "HSE06, relaxed": 3.3}, "range_in_decades": 3.3, "H's_rate_over_D's": 1.9}, "250 °C": {"prefactor_THz": 380.0, "log10_of_the_rate_per_second": {"r²SCAN": 7.0, "HSE06": 6.1, "DD-PBE0": 6.0, "HISS": 4.6, "HSE06, relaxed": 6.2}, "range_in_decades": 2.4, "H's_rate_over_D's": 1.6}, "400 °C": {"prefactor_THz": 230.0, "log10_of_the_rate_per_second": {"r²SCAN": 8.4, "HSE06": 7.7, "DD-PBE0": 7.6, "HISS": 6.5, "HSE06, relaxed": 7.8}, "range_in_decades": 1.8, "H's_rate_over_D's": 1.5}}, "notes": ["Its rates, and H's over D's (in r²SCAN), count the other saddle given too, while the barrier and the prefactor beside them are those of r²SCAN's highest alone. A height over it is from single points at both saddles, as the search left them, with spin tested only at a narrow gap. Relaxed HSE06 takes HSE06's."]}, {"hop": "the proton moves to another O", "saddles_on_the_way": 2, "at_the_highest": "a rearrangement on the way", "H_moves_Å": [0.83], "film's_change": {"furthest_move": "O by 1.40 Å", "move_over_0.5_Å": "5 O, 1 In and 2 Ga", "bonds_broken": "1 In–O and 3 Ga–O", "bonds_made": "4 In–O and 3 Ga–O"}, "saddle": {"its_unstable_mode_moves_most": "O", "hydrogen": [{"nearest_O_Å": 0.98, "next_O_Å": 1.77, "between_those_O_Å": 2.68, "nearest_O's_metals": "In at 2.10 Å (5 O)", "Bader_charge_e": 0.58}], "moving_O's_metals": "In at 2.10 Å (5 O)", "atoms_within_3.5_Å_of_the_moving_O_xyz": "O 0.00 0.00 0.00; H 0.67 -0.37 0.61; In 0.27 -1.20 -1.70; O -1.89 -0.92 -1.62; O 1.19 -1.51 1.87; Ga -0.19 2.68 -0.34; O -0.35 2.51 1.48; In -2.53 -1.03 1.10; In 0.14 -0.11 3.05; Ga -2.61 0.79 -1.46; O 1.22 2.63 -1.42; O 0.53 -3.12 -0.63; O -1.74 2.41 -1.34; O 1.91 -0.06 -2.65; O -1.92 0.24 2.70; Zn 0.23 -3.15 1.32", "imaginary_wavenumber_cm⁻¹": 88}, "end": {"hydrogen_is": "a hydroxyl", "hydrogen": [{"nearest_O_Å": 0.995, "next_O_Å": 1.59, "between_those_O_Å": 2.57, "nearest_O's_metals": "In at 2.14 Å (5 O), In at 2.25 Å (6 O)", "Bader_charge_e": 0.6}]}, "end_over_the_start_eV": {"r²SCAN": 0.55, "HSE06": 0.74, "DD-PBE0": 0.76, "HISS": 0.96, "HSE06, relaxed": 0.73}, "barrier_eV": {"r²SCAN": 0.76, "HSE06": 0.86, "DD-PBE0": 0.87, "HISS": 1.03, "HSE06, relaxed": 0.84}, "barrier's_range_across_methods": {"eV": 0.27, "percent_of_their_mean": 32}, "zero-point_change_eV": -0.06, "rates": {"100 °C": {"prefactor_THz": 160.0, "log10_of_the_rate_per_second": {"r²SCAN": 4.0, "HSE06": 2.7, "DD-PBE0": 2.4, "HISS": 0.3, "HSE06, relaxed": 2.9}, "range_in_decades": 3.7, "H's_rate_over_D's": 0.9}, "250 °C": {"prefactor_THz": 140.0, "log10_of_the_rate_per_second": {"r²SCAN": 6.8, "HSE06": 5.9, "DD-PBE0": 5.7, "HISS": 4.2, "HSE06, relaxed": 6.1}, "range_in_decades": 2.6, "H's_rate_over_D's": 0.9}, "400 °C": {"prefactor_THz": 130.0, "log10_of_the_rate_per_second": {"r²SCAN": 8.4, "HSE06": 7.7, "DD-PBE0": 7.6, "HISS": 6.4, "HSE06, relaxed": 7.9}, "range_in_decades": 2.1, "H's_rate_over_D's": 1.0}}}], "notes": ["It also shifts to and from a neighbouring place, over less than 0.2 eV and with too low a barrier back to count as a hop."]}, {"charge": "−1", "start": {"hydrogen_is": "H on metal", "hydrogen": [{"nearest_O_Å": 2.518, "its_metals": "Zn at 1.77 Å (4 O), In at 1.85 Å (5 O)", "Bader_charge_e": -0.43}]}, "search": "22 relaxations at neighbouring places, 14 NEBs and 20 saddles", "ionising": "It can give electrons to the conduction band, as it becomes a hydroxyl. In r²SCAN the lowest such way found has its top 0.71 eV over the start. That is only an upper bound, and has no rate, since the band lies well over its true edge at this k-point. That way is lower than any hop that was found at this charge, so in r²SCAN it would probably ionise first.", "hops": [{"hop": "from H on metal to a hydroxyl", "saddles_on_the_way": 1, "H_moves_Å": [2.28], "film's_change": {"furthest_move": "O by 0.85 Å", "move_over_0.5_Å": "2 O", "bonds_broken": "1 In–O and 1 Ga–O", "bonds_made": "1 In–O, 1 Ga–O and 1 Zn–O"}, "saddle": {"its_unstable_mode_moves_most": "H", "hydrogen": [{"nearest_O_Å": 1.471, "its_metals": "In at 1.78 Å (4 O), In at 2.41 Å (5 O)", "Bader_charge_e": -0.05}], "atoms_within_3.5_Å_of_the_moving_H_xyz": "H 0.00 0.00 0.00; O 0.99 0.46 -0.99; In -1.30 -1.08 0.54; In 1.60 1.68 0.67; Zn 1.99 -1.21 -1.12; O -0.28 2.72 0.83; O -1.63 -1.95 -1.44; O 2.63 -0.04 1.27; In 0.08 1.43 -2.56; O -1.99 0.83 -2.36; O 1.88 -2.58 0.28; O -1.99 0.29 2.52; Ga -1.68 2.06 1.87; Zn 1.82 -1.46 2.31; O -1.04 -2.99 1.37", "imaginary_wavenumber_cm⁻¹": 719}, "end": {"hydrogen_is": "a hydroxyl", "hydrogen": [{"nearest_O_Å": 0.999, "next_O_Å": 2.72, "between_those_O_Å": 3.39, "nearest_O's_metals": "Zn at 2.04 Å (4 O), In at 2.12 Å (5 O), In at 2.26 Å (5 O)", "Bader_charge_e": 0.46}], "trapped_electrons": {"of_the_highest_filled_level": "In with 4 O has 22% (and gains 0.79 e)"}}, "end_over_the_start_eV": {"r²SCAN": 0.32, "HSE06": 0.3, "DD-PBE0": 0.35, "HISS": 0.54, "HSE06, relaxed": 0.29}, "barrier_eV": {"r²SCAN": 0.79, "HSE06": 0.79, "DD-PBE0": 0.8, "HISS": 0.89, "HSE06, relaxed": 0.8}, "barrier's_range_across_methods": {"eV": 0.1, "percent_of_their_mean": 13}, "zero-point_change_eV": -0.08, "rates": {"100 °C": {"prefactor_THz": 240.0, "log10_of_the_rate_per_second": {"HSE06": 3.7, "DD-PBE0": 3.5, "HISS": 2.4, "HSE06, relaxed": 3.6}, "range_in_decades": 1.4, "H's_rate_over_D's": 2.1}, "250 °C": {"prefactor_THz": 150.0, "log10_of_the_rate_per_second": {"HSE06": 6.6, "DD-PBE0": 6.4, "HISS": 5.6, "HSE06, relaxed": 6.5}, "range_in_decades": 1.0, "H's_rate_over_D's": 1.7}, "400 °C": {"prefactor_THz": 120.0, "log10_of_the_rate_per_second": {"HSE06": 8.2, "DD-PBE0": 8.1, "HISS": 7.4, "HSE06, relaxed": 8.1}, "range_in_decades": 0.8, "H's_rate_over_D's": 1.5}}, "notes": ["At the saddle, in r²SCAN, the highest filled level lies over the conduction edge or within 0.3 eV of it, so in a larger cell the band may take its electrons.", "At the end, in r²SCAN and HSE06, the highest filled level lies over the conduction edge or within 0.3 eV of it, so in a larger cell the band may take its electrons."]}, {"hop": "H moves among the metals", "saddles_on_the_way": 1, "H_moves_Å": [3.76], "film's_change": {"furthest_move": "O by 0.92 Å", "move_over_0.5_Å": "2 O", "bonds_broken": "1 Ga–O"}, "saddle": {"its_unstable_mode_moves_most": "H", "hydrogen": [{"nearest_O_Å": 2.383, "its_metals": "Ga at 1.66 Å (4 O), In at 2.45 Å (5 O)", "Bader_charge_e": -0.46}], "atoms_within_3.5_Å_of_the_moving_H_xyz": "H 0.00 0.00 0.00; Ga -1.08 0.93 -0.85; O -1.93 -0.95 -1.02; In -0.74 -1.02 2.10; O 2.26 1.11 0.06; O -1.58 1.99 0.62; O 0.22 1.75 -1.97; O 0.32 -2.45 0.97; O 0.88 0.32 2.57; In 1.96 0.59 -2.04; Ga 2.43 0.07 1.59; In -0.85 -2.12 -2.45; Zn 2.28 -2.51 -0.38; O -2.84 -0.60 1.90", "imaginary_wavenumber_cm⁻¹": 142}, "end": {"hydrogen_is": "H on metal", "hydrogen": [{"nearest_O_Å": 2.291, "its_metals": "In at 1.80 Å (5 O), In at 2.07 Å (5 O)", "Bader_charge_e": -0.43}]}, "end_over_the_start_eV": {"r²SCAN": 0.68, "HSE06": 0.7, "DD-PBE0": 0.7, "HISS": 0.72}, "barrier_eV": {"r²SCAN": 0.86, "HSE06": 0.83, "DD-PBE0": 0.82, "HISS": 0.8, "HSE06, relaxed": 0.82}, "barrier's_range_across_methods": {"eV": 0.06, "percent_of_their_mean": 7}, "zero-point_change_eV": 0.01, "rates": {"100 °C": {"prefactor_THz": 2.1, "log10_of_the_rate_per_second": {"r²SCAN": 0.8, "HSE06": 1.2, "DD-PBE0": 1.2, "HISS": 1.5, "HSE06, relaxed": 1.2}, "range_in_decades": 0.8, "H's_rate_over_D's": 1.1}, "250 °C": {"prefactor_THz": 2.3, "log10_of_the_rate_per_second": {"r²SCAN": 4.1, "HSE06": 4.4, "DD-PBE0": 4.4, "HISS": 4.7, "HSE06, relaxed": 4.4}, "range_in_decades": 0.6, "H's_rate_over_D's": 1.1}, "400 °C": {"prefactor_THz": 2.4, "log10_of_the_rate_per_second": {"r²SCAN": 6.0, "HSE06": 6.2, "DD-PBE0": 6.2, "HISS": 6.4, "HSE06, relaxed": 6.2}, "range_in_decades": 0.4, "H's_rate_over_D's": 1.1}}, "notes": ["At the end, relaxing in HSE06 led to another structure, with a move of 0.7 Å, so that has no value."]}]}], "note_on_the_runs": "A run of rough relaxations has up to four, with the time of all and the steps of the longest.", "run_times": ["rough r²SCAN relaxations of a search, in our DFT code, 15 runs (175 atoms): 73 to 572 s each on 8 vCPUs (AMD EPYC).", "rough r²SCAN bands, with their saddles and descents, in our DFT code, 56 runs (175 atoms): 118 to 2,095 s each on 8 vCPUs (AMD EPYC).", "r²SCAN saddle search and single point, in our DFT code, 6 runs (175 atoms): 202 to 411 s each on 8 vCPUs (AMD EPYC, Intel Xeon).", "single points in HSE06, DD-PBE0, HISS, with the search for lower states, in our DFT code, 9 runs (175 atoms): 759 to 2,256 s each on 16 vCPUs (AMD EPYC, Intel Xeon).", "HSE06 saddle search and single point, in our DFT code, 4 runs (175 atoms): 755 to 1,750 s each on 16 vCPUs (AMD EPYC, Intel Xeon).", "r²SCAN relaxation and single point, in our DFT code, 5 runs (175 atoms): 170 to 248 s each on 8 vCPUs (AMD EPYC).", "HSE06 relaxation and single point, in our DFT code, 5 runs (175 atoms): 492 to 1,081 s each on 16 vCPUs (AMD EPYC, Intel Xeon).", "the whole cell's rough r²SCAN force constants, by finite differences, in our DFT code, 7 runs (175 atoms): 12,088 to 28,939 s each on 4 vCPUs (AMD EPYC, Intel Xeon).", "single points in HSE06, DD-PBE0, HISS, with the search for lower states, in our DFT code (175 atoms): 42 s on one H100.", "HSE06 saddle search and single point, in our DFT code (175 atoms): 34 s on one H100.", "the whole cell's rough r²SCAN force constants, by finite differences, in our DFT code (175 atoms): 267 s on one H100.", "single points in r²SCAN, HSE06, DD-PBE0, HISS, with the search for lower states, in our DFT code, 2 runs (175 atoms): 49 to 54 s each on one H100."]}